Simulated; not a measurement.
{"formula": "Ti8MnGa2", "space_group": "Immm", "property": "plasma frequency and Fermi velocity", "method": {"name": "r²SCAN", "program": "The DFT code and BoltzTraP2 26.3.1", "known_error": "In our tests on 28 metals, its plasma frequencies missed the measured ones by 13% in the median and were mostly too high, most of all in the magnets Fe and FeSn, at 1.7 and 2.6 times the measured."}, "notes": ["BoltzTraP2 interpolated the bands from 1171 irreducible k-points. The sums over the Fermi surface are at 300 K, without spin–orbit coupling. The plasma frequency is Drude's, unscreened. All electrons are taken to have one mean free path λ, which isn't calculated. Correlations that make electrons heavier are left out.", "These are the figures of the magnetic order that is given, and can change much with that order.", "The remaining notes are on the crystal's structure and ground state.", "r²SCAN can give a metal moments that are too large, or that the real one lacks, and can choose the wrong order."], "caution": "The crystal's structure or ground state is in some doubt; see the notes after the results.", "structure": {"cell": {"a": 4.562, "b": 6.015, "c": 13.001}, "sites": [["Ti", "4g", 0, 0.2621, 0], ["Ti", "4i", 0, 0, 0.1775], ["Ti", "8l", 0, 0.2339, 0.3685], ["Mn", "2b", 0, 0.5, 0.5], ["Ga", "4j", 0.5, 0, 0.3128]], "relaxed_in": "r²SCAN", "starting_structure": "a calculated one from the Alexandria database"}, "values": {"plasma_frequency_eV": 1.57, "rms_fermi_velocity_1e5_m_per_s": 1.62, "resistivity_times_mean_free_path_1e-16_ohm_m2": 34.3, "lowest_plasma_frequency_eV": 1.3, "highest_plasma_frequency_eV": 1.88, "resistivity_times_mean_free_path_along_best_axis_1e-16_ohm_m2": 24.9, "resistivity_times_mean_free_path_along_worst_axis_1e-16_ohm_m2": 51.4}, "ground_state": {"method": "r²SCAN", "program": "dft", "energy_above_hull_meV_per_atom": 38, "magnetic_order": "antiferromagnetic"}, "notes_on_the_results": {"notes": ["The plasma frequency is 1.88 eV along a, 1.48 along c and 1.30 along b, with a root mean square of 1.57. On their own k-mesh, these sums have 0.58 states per eV and atom at the Fermi level.", "The resistivity times λ is 24.9 × 10⁻¹⁶ Ω m² along a, 36.1 along c and 51.4 along b, with a harmonic mean of 34.3.", "The remaining notes are on the crystal's structure and ground state.", "In its magnetic order, a distortion shifts atoms by up to 0.03 Å, which is averaged out in the structure that is given."]}, "run_times": {"this_property": ["r²SCAN single point with band energies, 9 runs (22 atoms, 288 k-points, spin-polarised): from 1.8 min (bands at 184 k-points) to 3.4 min (bands at 320 k-points) on 16 vCPUs, summing to 21 min.", "BoltzTraP2, band interpolation and Boltzmann transport, 4 runs (22 atoms, 24 bands): from 7 s (69 irreducible k-points) to 10 s (1,171 irreducible k-points) on 4 vCPUs (Intel Xeon), summing to 34 s.", "Together these used 5.5 vCPU-hours."]}}